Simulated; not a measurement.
{"material": "amorphous La₇₀Al₂₃Hf₇ oxynitride with 17% N", "family": "amorphous high-κ oxides", "design": {"base": "La", "second": "Al", "second_percent": 23, "third": "Hf", "third_percent": 7, "fourth": null, "fourth_percent": 0, "nitrogen": 17}, "nominal_atomic_percent": {"Al": 9.52, "Hf": 2.9, "La": 28.99, "N": 9.96, "O": 48.63}, "method": "One cell of this glass, which learned potentials quenched from the melt and DFT then relaxed. One cell's values scatter about the glass's. Springs kept the hot anions from pairing. So fast a quench leaves more disorder than a real glass has, and the composition may really crystallise or unmix. VASP then calculated the cells in r²SCAN+rVV10 at one k-point, without spin. A cell counts as relaxed if no force is over 0.15 eV/Å. A learned potential proposes how the ions follow a strain or a field, and directions in which it slides are pinned. That can leave one cell's modulus a fifth too high. The moduli are Voigt's averages, an upper bound. Neighbours are counted within 1.32 times the cation's usual distance to its three nearest anions, and their means are over the cations. The mean bond length averages each kind of bond's median. The formation energy is from the elements' crystals and molecules, whose runs had their own cutoff and k-meshes, with no correction. The electrons' responses are plain r²SCAN's. The spectrum is of independent electrons on a finer mesh, with the empty bands raised by HSE06's shift. Tauc's line is fitted where α is 30,000 to 200,000 per cm, and no gap is given where it ends well below the cells' lowest transitions. The index is at 633 nm, from ε∞ in a finite field, with that spectrum's dispersion.", "check_against_measurements": {"summary": "Against measurements on dense films and bulk glasses of oxides and oxynitrides, this method's mean error, and its root-mean-square error in a change, were: density 1% low and 5% (45 cases); Young's modulus 18% low and 21% (29 cases); index 1% high and 3% (34 cases); dielectric constant κ 3% low and 37% (76 cases); Tauc gap 13% low and 23% (31 cases, and 1 with no value). Over amorphous materials of all sorts, they were 1% high and 2% for 50 bond lengths, and 1% high and 13% for 53 coordination numbers. No formation energy or thermal conductivity was compared.", "properties": {"density": {"bar": "met", "least_change_taken_as_resolved": "12%"}, "Young's modulus": {"bar": "missed, with an error in a change of 21% (23% among films), against a bar of 11% and 64% for predicting no change", "least_change_taken_as_resolved": "26%"}, "refractive index": {"bar": "missed, with an error in a change of 4.1% among films, against a bar of 3.5% and 19% for predicting no change", "least_change_taken_as_resolved": "7%"}, "dielectric constant κ": {"bar": "missed, with an error in a change of 37% (45% among films), against a bar of 15% and 90% for predicting no change", "least_change_taken_as_resolved": "57%"}, "Tauc gap": {"bar": "missed, with an error in a change of 23%, against a bar of 9% and 39% for predicting no change", "least_change_taken_as_resolved": "26%"}, "mean bond length": {"bar": "missed, with an error in a change of 2.7% among films, against a bar of 2% and 22% for predicting no change", "least_change_taken_as_resolved": "4%"}, "mean coordination number": {"bar": "missed, with an error in a change of 13% (15% among films), against a bar of 10% and 69% for predicting no change", "least_change_taken_as_resolved": "17%"}}}, "known_limit": "In the comparison with measurements, five of nine films with much La or Zr had a calculated κ of 1.6 to 1.8 times the measured one, though two of LaLuO₃ had a third too little. So a rise in κ that comes from adding either may not be real.", "atoms_in_the_cell": {"Al": 10, "Hf": 3, "La": 30, "N": 10, "O": 51}, "density_g_per_cm3": 6.063, "youngs_modulus_gpa": 98.957, "mean_coordination": 5.977, "mean_bond_length_angstrom": 2.366, "formation_energy_ev_per_atom": -3.232, "static_dielectric_constant": 26.885, "refractive_index": 2.132, "tauc_gap_ev": 3.852, "bulk_modulus_gpa": 93.475, "shear_modulus_gpa": 37.383, "electronic_dielectric_constant": 4.355, "hse06_gap_between_levels_at_gamma_ev": 3.814, "failures": [], "structure_from_the_learned_potential": {"cubic_cell_side_angstrom": 11.769, "positions_angstrom": {"Al": [[4.756, 0.784, 6.148], [6.529, 10.255, 0.959], [9.466, 2.598, 11.208], [8.978, 10.956, 7.0], [2.895, 9.371, 9.94], [6.766, 4.485, 4.064], [7.199, 3.468, 6.961], [7.565, 1.425, 4.911], [4.318, 5.507, 7.757], [4.491, 4.016, 5.822]], "Hf": [[0.739, 10.609, 3.047], [1.054, 4.521, 2.054], [3.099, 5.643, 10.706]], "La": [[0.233, 7.727, 11.022], [3.89, 0.462, 0.21], [7.118, 2.086, 1.556], [11.756, 7.29, 3.298], [1.326, 11.325, 6.683], [10.377, 1.759, 7.665], [8.943, 9.043, 9.608], [3.408, 2.05, 8.692], [10.816, 2.003, 3.007], [3.027, 1.496, 3.581], [1.447, 6.711, 7.787], [9.524, 9.183, 1.104], [4.618, 4.774, 1.834], [9.87, 5.678, 8.892], [3.353, 6.948, 4.621], [6.984, 7.342, 3.019], [0.671, 3.3, 10.658], [1.273, 3.439, 6.028], [6.989, 7.04, 6.891], [0.279, 11.694, 11.624], [4.92, 10.164, 3.897], [6.371, 4.087, 9.83], [2.985, 8.613, 1.34], [5.808, 7.819, 10.379], [9.714, 4.736, 5.42], [9.146, 10.73, 3.971], [4.718, 9.636, 7.526], [10.729, 8.457, 6.475], [9.522, 5.331, 1.128], [6.673, 0.492, 9.627]], "N": [[7.447, 9.178, 11.578], [3.812, 2.319, 5.915], [5.812, 4.692, 7.105], [7.443, 3.187, 5.151], [7.0, 4.687, 2.216], [10.86, 11.439, 2.181], [1.032, 1.643, 7.67], [11.176, 7.741, 8.708], [2.957, 7.648, 10.741], [3.102, 5.214, 6.411]], "O": [[7.507, 5.97, 4.74], [2.158, 11.648, 1.899], [8.366, 1.103, 3.354], [4.591, 2.137, 1.913], [1.026, 0.306, 4.448], [6.068, 0.453, 4.977], [7.464, 6.211, 9.302], [9.367, 7.35, 2.577], [5.424, 8.364, 5.214], [10.088, 4.199, 10.774], [8.574, 11.256, 8.648], [10.67, 9.909, 11.018], [0.373, 2.82, 1.126], [7.346, 9.886, 2.592], [11.016, 4.73, 3.19], [2.117, 6.102, 2.88], [4.747, 7.162, 2.444], [2.112, 1.432, 10.663], [0.939, 7.336, 5.543], [1.656, 3.253, 3.585], [5.083, 5.557, 11.348], [4.94, 1.951, 10.408], [11.189, 9.479, 4.231], [6.457, 0.15, 0.386], [2.505, 4.518, 0.487], [2.021, 10.207, 11.194], [4.859, 0.285, 7.855], [4.534, 7.193, 8.139], [1.201, 5.502, 9.887], [0.058, 5.964, 0.991], [8.873, 3.864, 7.519], [8.687, 0.565, 5.975], [9.278, 6.687, 6.744], [2.683, 9.189, 3.609], [8.602, 9.537, 6.044], [0.556, 8.882, 1.673], [4.81, 10.102, 1.458], [6.792, 8.871, 8.438], [9.38, 2.737, 1.212], [10.778, 10.975, 7.029], [2.401, 9.495, 8.216], [10.651, 1.605, 10.362], [4.962, 4.663, 4.238], [7.753, 2.424, 10.891], [10.803, 2.66, 5.456], [4.571, 9.957, 9.925], [6.764, 2.295, 8.187], [9.737, 7.244, 11.366], [3.692, 11.188, 5.609], [11.626, 4.937, 7.195], [3.822, 4.507, 9.165]]}}, "structure_relaxed_by_dft": {"cubic_cell_side_angstrom": 11.754, "positions_angstrom": {"Al": [[4.749, 0.779, 6.128], [6.517, 10.232, 0.954], [9.437, 2.592, 11.183], [8.963, 10.96, 6.993], [2.908, 9.367, 9.939], [6.768, 4.481, 4.061], [7.187, 3.432, 6.939], [7.558, 1.416, 4.884], [4.31, 5.489, 7.734], [4.474, 3.997, 5.808]], "Hf": [[0.751, 10.605, 3.05], [1.071, 4.533, 2.067], [3.115, 5.642, 10.695]], "La": [[0.245, 7.717, 11.002], [3.878, 0.445, 0.185], [7.107, 2.077, 1.545], [11.739, 7.293, 3.307], [1.326, 11.315, 6.666], [10.355, 1.769, 7.686], [8.948, 9.055, 9.577], [3.381, 2.039, 8.658], [10.778, 1.987, 3.02], [3.056, 1.485, 3.569], [1.426, 6.601, 7.777], [9.522, 9.185, 1.102], [4.613, 4.746, 1.835], [9.841, 5.684, 8.907], [3.342, 6.932, 4.629], [6.967, 7.337, 3.033], [0.667, 3.31, 10.679], [1.273, 3.392, 5.974], [6.991, 7.027, 6.899], [0.269, 11.684, 11.605], [4.913, 10.149, 3.877], [6.336, 4.036, 9.781], [2.968, 8.589, 1.357], [5.806, 7.813, 10.362], [9.709, 4.733, 5.43], [9.127, 10.687, 3.973], [4.69, 9.621, 7.507], [10.748, 8.474, 6.498], [9.517, 5.331, 1.134], [6.641, 0.435, 9.612]], "N": [[7.453, 9.178, 11.544], [3.792, 2.305, 5.911], [5.794, 4.65, 7.102], [7.449, 3.181, 5.132], [7.009, 4.679, 2.22], [10.837, 11.411, 2.173], [1.014, 1.635, 7.657], [11.188, 7.725, 8.706], [2.984, 7.647, 10.724], [3.085, 5.188, 6.395]], "O": [[7.495, 5.96, 4.758], [2.184, 11.614, 1.897], [8.358, 1.081, 3.333], [4.598, 2.13, 1.892], [1.017, 0.37, 4.412], [6.04, 0.47, 4.936], [7.436, 6.226, 9.275], [9.358, 7.358, 2.596], [5.403, 8.355, 5.209], [10.061, 4.187, 10.748], [8.586, 11.284, 8.643], [10.641, 9.909, 10.993], [0.376, 2.826, 1.164], [7.314, 9.872, 2.587], [11.036, 4.735, 3.228], [2.112, 6.158, 2.851], [4.743, 7.156, 2.432], [2.098, 1.437, 10.648], [0.923, 7.286, 5.539], [1.809, 3.335, 3.566], [5.086, 5.531, 11.316], [4.925, 1.957, 10.359], [11.21, 9.497, 4.273], [6.427, 0.14, 0.385], [2.513, 4.535, 0.502], [1.998, 10.183, 11.177], [4.843, 0.266, 7.824], [4.53, 7.171, 8.121], [1.192, 5.499, 9.923], [0.047, 5.965, 0.996], [8.832, 3.871, 7.529], [8.67, 0.557, 5.947], [9.284, 6.704, 6.75], [2.651, 9.194, 3.616], [8.6, 9.519, 6.069], [0.532, 8.891, 1.682], [4.802, 10.055, 1.438], [6.759, 8.919, 8.421], [9.361, 2.74, 1.198], [10.765, 10.97, 7.039], [2.417, 9.505, 8.215], [10.63, 1.598, 10.352], [4.966, 4.654, 4.236], [7.728, 2.411, 10.86], [10.779, 2.652, 5.428], [4.568, 10.0, 9.94], [6.769, 2.233, 8.137], [9.717, 7.225, 11.332], [3.685, 11.181, 5.578], [11.602, 4.852, 7.235], [3.774, 4.508, 9.135]]}}, "run_times": ["melt and quench on the learned potential PET-MAD-S 1.6 (with VASP's single points, to correct its pressure), 6 runs (99 to 104 atoms): 7,066 to 13,820 s each on 4 vCPUs (AMD EPYC).", "r²SCAN+rVV10 relaxation in VASP, 6 runs (99 to 104 atoms): 548 to 3,803 s each on 16 vCPUs (AMD EPYC, Intel Xeon).", "r²SCAN response to a field in VASP, 4 runs (99 to 104 atoms): 3,234 to 5,434 s each on 16 vCPUs (AMD EPYC, Intel Xeon).", "r²SCAN+rVV10 force constants in VASP, 4 runs (99 to 104 atoms): 1,208 to 1,688 s each on 16 vCPUs (AMD EPYC, Intel Xeon).", "r²SCAN+rVV10 elastic constants in VASP, 6 runs (99 to 104 atoms): 2,039 to 4,513 s each on 16 vCPUs (AMD EPYC, Intel Xeon).", "HSE06 levels in VASP, 4 runs (99 to 104 atoms): 453 to 599 s each on 16 vCPUs (AMD EPYC, Intel Xeon).", "r²SCAN optical spectrum in VASP, 4 runs (99 to 104 atoms): 1,643 to 2,189 s each on 16 vCPUs (AMD EPYC).", "r²SCAN response to a field in VASP (again, by damped steps, as the Born charges had missed their sum rule) (104 atoms): 8,112 s on 16 vCPUs (AMD EPYC)."]}